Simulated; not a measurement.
{"conductor": "TiSi2 (C54)", "space_group": "Fddd (70)", "shape": "a free-standing wire along [100]", "atoms_in_the_bare_cut's_repeat": "Ti37Si74", "nominal_diameter_nm_at_r²SCAN's_lattice": 2.03, "series": ["The wires of TiSi2 (C54) along [100]"], "about": "The ballistic conductance counts the channels that are open along the current, with the atoms at rest. It's the most that this perfect periodic structure could pass, with ideal contacts, and isn't a resistivity: a real line conducts far less once it's longer than a mean free path, and roughness can scatter its surface's states most.", "method": "Plane-wave PAW DFT in VASP, in r²SCAN, PBEsol and RPBE, at 450 eV, with the datasets Si and Ti_pv, about 11 Å of vacuum and no dipole correction. The structure is r²SCAN's, and in PBEsol and RPBE it's scaled evenly to that method's own bulk volume, without being relaxed again. The self-consistent run, which gives the work function, has a Gaussian smearing of 0.06 eV, and k-points that span 60 Å or more. In its fixed potential we took the bands and their slopes at 42 k-points in r²SCAN, on a mesh that is 3 times as fine near the Fermi level. Our own script then continued each level linearly across its cell of that mesh, found the chemical potential at 300 K, and averaged the number of open channels over the electrons' energies. The bulk's values are calculated likewise, along the same direction. The nominal diameter and cross-section are those of a cylinder that holds the conductor's atoms at the bulk's mean volume for an atom. The excess energy is at 0 K, over as much of the bulk crystal as its atoms make. 1 fΩ m² is 10⁻¹⁵ Ω m², and one quantum is 77.5 µS.", "structure_found_by": "Of the round cuts of about this diameter through the crystal, we took the one that breaks the fewest bonds for its girth and keeps near the formula, by a count of bonds and not by DFT. It keeps r²SCAN's bulk lattice along its axis, in the shortest repeat. PBEsol relaxed all its atoms, both as cut and from a shaken start with no symmetry. The shaken one ended no lower, to within 25 meV, so r²SCAN then relaxed the other. Longer repeats and other packings weren't searched, so it needn't be the lowest form, and a real wire might reconstruct or break up. r²SCAN's relaxation has 0.1 eV of smearing, and k-points that span 40 Å or more. With those it also tried a start with parallel moments and one with mixed signs. No moment of 0.1 μB stayed that lowers the cell by 3 meV, so the final runs start with no spin.", "tests": "Our sums gave free electrons' exact conductance within 1% in one, two and three dimensions, but they can miscount at a node or a small gap, usually upwards, unless the mesh there is very fine. Several metals' bulk conductances are within about 1% of those that a second code, our DFT code, gave by another method, and CoSi's and CuAl2's within 3%. A finer mesh moved most tested bulks' by at most about 1%. In six wires, of Cu, Ru, Mo, NiAl, CoSi and NbAs, a cutoff of 600 eV, 5 Å more vacuum or denser k-points in the self-consistent run moved r²SCAN's conductance by at most 1.3%, its excess energy by 0.2% and its work function by 0.09 eV (2%). Two other settings matter more. ", "lab_check": "The conductance hasn't been checked against measurements. The work functions missed our check, on 24 clean faces of ten elements, in films of 1.5 nm or more, against Derry, Kern and Worth's recommended values (as arXiv:1902.07811 quotes them). On average r²SCAN's were 0.28 eV (5.9%) off, PBEsol's 0.20 eV (4.2%) and RPBE's 0.41 eV (8.7%), mostly too low, where our mark was 5%. Their changes between faces were 38 to 43% off, against a mark of 35%, though about 89% had the right sign.", "results": {"r²SCAN": {"ballistic_conductance_along": {"[100]": {"in_quanta_of_2e2_over_h": 20.2, "per_area_of_the_cross_section_per_fOhm_m2": 0.481, "the_bulk's_per_fOhm_m2": 0.669, "over_the_bulk's": 0.719, "quanta_with_the_chemical_potential_shifted_by_eV": {"-0.2": 22.4, "-0.1": 21.4, "+0.1": 20.4, "+0.2": 19.5}, "conductivity_over_the_bulk's_if_all_states_had_one_lifetime": 0.405}}, "density_of_states_at_the_chemical_potential_per_eV_and_atom_of_the_conductor": 0.46, "the_bulk's_density_of_states": 0.356, "work_function_eV": 4.16, "excess_energy_eV_per_atom": 0.342, "excess_energy_per_nominal_surface_J_m2": 1.99}, "PBEsol": {"lengths_scaled_by": 0.9958, "ballistic_conductance_along": {"[100]": {"in_quanta_of_2e2_over_h": 19.9, "per_area_of_the_cross_section_per_fOhm_m2": 0.479, "the_bulk's_per_fOhm_m2": 0.672, "over_the_bulk's": 0.712, "quanta_with_the_chemical_potential_shifted_by_eV": {"-0.2": 22.0, "-0.1": 21.1, "+0.1": 20.2, "+0.2": 18.9}, "conductivity_over_the_bulk's_if_all_states_had_one_lifetime": 0.393}}, "density_of_states_at_the_chemical_potential_per_eV_and_atom_of_the_conductor": 0.509, "the_bulk's_density_of_states": 0.38, "work_function_eV": 4.19, "excess_energy_eV_per_atom": 0.373, "excess_energy_per_nominal_surface_J_m2": 2.19}, "RPBE": {"lengths_scaled_by": 1.0101, "ballistic_conductance_along": {"[100]": {"in_quanta_of_2e2_over_h": 20.3, "per_area_of_the_cross_section_per_fOhm_m2": 0.474, "the_bulk's_per_fOhm_m2": 0.661, "over_the_bulk's": 0.717, "quanta_with_the_chemical_potential_shifted_by_eV": {"-0.2": 22.7, "-0.1": 21.5, "+0.1": 20.3, "+0.2": 18.8}, "conductivity_over_the_bulk's_if_all_states_had_one_lifetime": 0.396}}, "density_of_states_at_the_chemical_potential_per_eV_and_atom_of_the_conductor": 0.525, "the_bulk's_density_of_states": 0.397, "work_function_eV": 4.03, "excess_energy_eV_per_atom": 0.303, "excess_energy_per_nominal_surface_J_m2": 1.73}}, "agreement_on_the_conductance_per_area": {"[100]": {"range_across_methods_as_percent_of_their_mean": 2, "it_is": "below the bulk's in every method"}}, "inside_the_wire": {"about": "In r²SCAN. The shares of the conductance along [100] weigh each state by its projections on the atoms' spheres, which favour d orbitals.", "a_bond_joins_atoms_of_the_ideal_cut_within_A": 3.06, "percent_of_the_bulk's_bonds_lost": 12, "mean_change_in_a_bond's_length_percent": -0.6, "widest_distance_across_between_nuclei_A": 20.1, "percent_of_atoms_that_lost_a_bond": 41, "percent_of_the_conductance_on_those": 58}, "structure_in_r²SCAN": {"repeat_A": [[4.7813, 0.0, 0.0]], "currents'_directions": {"[100]": [1.0, 0.0, 0.0]}, "atoms_A": [["Ti", 2.391, 7.8, 13.51], ["Si", 0.0, 6.473, 13.51], ["Si", 0.0, 9.127, 13.51], ["Si", 3.582, 8.51, 11.4], ["Si", 1.2, 7.09, 11.4], ["Si", 3.582, 7.09, 15.62], ["Si", 1.199, 8.51, 15.62], ["Si", 2.391, 5.063, 13.51], ["Si", 2.391, 10.537, 13.51], ["Ti", 3.597, 5.754, 11.39], ["Ti", 1.184, 9.846, 11.39], ["Ti", 1.184, 5.754, 15.63], ["Ti", 3.597, 9.846, 15.63], ["Si", 1.213, 4.41, 11.387], ["Si", 3.568, 11.19, 11.387], ["Si", 3.568, 4.41, 15.633], ["Si", 1.213, 11.19, 15.633], ["Ti", 0.0, 11.878, 13.51], ["Ti", 0.0, 3.722, 13.51], ["Ti", 0.0, 7.8, 17.727], ["Ti", 0.0, 7.8, 9.293], ["Si", 2.387, 9.136, 17.73], ["Si", 2.395, 9.136, 9.29], ["Si", 2.395, 6.464, 17.73], ["Si", 2.387, 6.464, 9.29], ["Si", -0.03, 5.053, 17.74], ["Si", 0.03, 5.053, 9.28], ["Si", 0.03, 10.547, 17.74], ["Si", -0.03, 10.547, 9.28], ["Si", 3.619, 2.979, 11.387], ["Si", 1.162, 12.621, 11.387], ["Si", 3.619, 12.621, 15.633], ["Si", 1.162, 2.979, 15.633], ["Si", 2.391, 13.204, 13.51], ["Si", 2.391, 2.396, 13.51], ["Ti", 2.426, 11.937, 17.746], ["Ti", 2.355, 11.937, 9.274], ["Ti", 2.355, 3.663, 17.746], ["Ti", 2.426, 3.663, 9.274], ["Si", 1.187, 8.489, 7.182], ["Si", 3.594, 7.111, 7.182], ["Si", 3.594, 8.489, 19.838], ["Si", 1.187, 7.111, 19.838], ["Ti", 3.545, 13.93, 11.375], ["Ti", 1.236, 1.67, 11.375], ["Ti", 1.236, 13.93, 15.645], ["Ti", 3.545, 1.67, 15.645], ["Ti", 3.554, 9.822, 7.139], ["Ti", 1.227, 5.778, 7.14], ["Ti", 1.227, 9.822, 19.88], ["Ti", 3.554, 5.778, 19.881], ["Si", 0.0, 1.082, 13.51], ["Si", 0.0, 14.518, 13.51], ["Si", 0.053, 13.217, 17.772], ["Si", -0.053, 13.217, 9.248], ["Si", -0.053, 2.383, 17.772], ["Si", 0.053, 2.383, 9.248], ["Si", 3.639, 4.402, 7.177], ["Si", 1.143, 11.198, 7.177], ["Si", 1.143, 4.402, 19.843], ["Si", 3.639, 11.198, 19.843], ["Si", 3.694, 0.182, 11.363], ["Si", 1.087, 15.418, 11.364], ["Si", 1.087, 0.182, 15.656], ["Si", 3.694, 15.418, 15.657], ["Si", 1.294, 2.908, 7.08], ["Si", 3.488, 12.692, 7.08], ["Si", 1.293, 12.692, 19.94], ["Si", 3.488, 2.908, 19.94], ["Si", 2.331, 0.82, 17.793], ["Si", 2.45, 0.82, 9.227], ["Si", 2.45, 14.78, 17.793], ["Si", 2.331, 14.78, 9.227], ["Ti", 2.391, 15.944, 13.51], ["Ti", 2.391, -0.344, 13.51], ["Ti", 2.391, 7.8, 21.961], ["Ti", 2.391, 7.8, 5.059], ["Si", -0.105, 9.088, 21.951], ["Si", 0.105, 9.088, 5.069], ["Si", 0.105, 6.512, 21.951], ["Si", -0.105, 6.512, 5.069], ["Ti", 1.097, 13.922, 7.084], ["Ti", 3.685, 1.678, 7.084], ["Ti", 3.685, 13.922, 19.936], ["Ti", 1.097, 1.678, 19.936], ["Si", 2.217, 5.075, 21.932], ["Si", 2.565, 5.075, 5.088], ["Si", 2.565, 10.525, 21.932], ["Si", 2.217, 10.525, 5.088], ["Si", 3.43, 16.602, 11.188], ["Si", 1.351, -1.002, 11.188], ["Si", 1.351, 16.602, 15.832], ["Si", 3.43, -1.002, 15.832], ["Ti", 0.09, 15.877, 17.831], ["Ti", -0.09, 15.877, 9.189], ["Ti", -0.09, -0.277, 17.831], ["Ti", 0.09, -0.277, 9.189], ["Ti", 0.103, 11.805, 21.973], ["Ti", -0.104, 11.804, 5.047], ["Ti", -0.104, 3.796, 21.973], ["Ti", 0.103, 3.795, 5.047], ["Si", 0.0, 16.912, 13.51], ["Si", 0.0, -1.312, 13.51], ["Si", 1.333, 0.473, 7.079], ["Si", 3.448, 15.127, 7.079], ["Si", 3.448, 0.473, 19.941], ["Si", 1.333, 15.127, 19.941], ["Si", 2.455, 12.951, 22.118], ["Si", 2.326, 12.951, 4.902], ["Si", 2.326, 2.649, 22.118], ["Si", 2.455, 2.649, 4.902]]}, "run_times": ["r²SCAN relaxation of a bulk crystal, in VASP, 2 runs (6 atoms): 101 to 345 s each on 16 vCPUs (AMD EPYC).", "r²SCAN bands of a bulk crystal, in VASP (6 atoms): 865 s on 32 vCPUs (AMD EPYC).", "PBEsol relaxation of a bulk crystal, in VASP, 2 runs (6 atoms): 52 to 232 s each on 16 vCPUs (AMD EPYC).", "PBEsol bands of a bulk crystal, in VASP (6 atoms): 338 s on 32 vCPUs (Intel Xeon).", "RPBE relaxation of a bulk crystal, in VASP, 2 runs (6 atoms): 48 to 154 s each on 16 vCPUs (AMD EPYC).", "RPBE bands of a bulk crystal, in VASP (6 atoms): 447 s on 32 vCPUs (AMD EPYC).", "PBEsol relaxation of a wire, in VASP, 2 runs (111 atoms): 27,896 to 27,944 s each on 32 vCPUs (Intel Xeon).", "r²SCAN relaxation of a wire, in VASP (111 atoms): 28,016 s on 32 vCPUs (Intel Xeon).", "r²SCAN single point of a wire, in VASP, 2 runs (111 atoms): 11,111 to 12,658 s each on 32 vCPUs (AMD EPYC).", "r²SCAN bands of a wire, in VASP (111 atoms): 35,802 s on 32 vCPUs (AMD EPYC).", "r²SCAN single point of a bulk crystal, in VASP (6 atoms): 610 s on 16 vCPUs (AMD EPYC).", "PBEsol bands of a wire, in VASP (111 atoms): 30,037 s on 32 vCPUs (Intel Xeon).", "PBEsol single point of a bulk crystal, in VASP (6 atoms): 148 s on 16 vCPUs (AMD EPYC).", "RPBE bands of a wire, in VASP (111 atoms): 15,251 s on 32 vCPUs (AMD EPYC).", "RPBE single point of a bulk crystal, in VASP (6 atoms): 197 s on 16 vCPUs (AMD EPYC)."]}